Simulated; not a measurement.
{"molecule": "H2NO", "what": "The cross section and rate for the ionisation of aminoxyl radical by electrons, with its polarisability, in the gas", "formula": "H2NO", "about": "Each species is calculated as one molecule in vacuum, in its lowest form found. Molecules are chosen to fill series, and some have never been made.", "series": ["The ions of M(O)H2, in the gas", "The ions of N(O)Hₙ, in the gas"], "method": {"structure": "The lowest form found of the neutral, a doublet, from starts that the learned potential OrbMol-v2 proposed. It was relaxed in ωB97X-D3(BJ), in PySCF.", "cross_section": "The binary-encounter-Bethe (BEB) model of Kim and Rudd (Phys. Rev. A 50, 3954), a formula with no fitted constant, on the binding and kinetic energies of Hartree–Fock orbitals from PySCF 2.15.1. Those are in def2-TZVP. The level with the largest share (96%) of the orbital that ωB97X-D3(BJ)'s ion lacks is moved to ωB97M-V's vertical ionisation energy, as is any that lies above that, and the others keep Hartree–Fock's energies, which are often too deep. The rates depend strongly on those levels, so they're rougher than the peak. It's the total over all the ions that a collision gives, but leaves out excitation followed by autoionisation. Orbitals of like energies are listed together.", "on_G₀W₀'s_levels": "The same sum, on ωB97X-D3(BJ)'s orbitals in that basis, with their binding energies from PySCF's G₀W₀ (density-fitted, by analytic continuation), and with no level moved. Each estimates a band of the photoelectron spectrum, without spin–orbit coupling, though beyond about 20 eV a real band often breaks up into satellites. Levels that DFT puts deeper than 40 eV only keep DFT's energies, and are marked so. A level's make-up is Löwdin's, in the free atoms' orbitals. Each spin has levels of its own, which only roughly stand for the ion's multiplets.", "dipole_and_polarisability": "ωB97M-V without its VV10 term, in PySCF, with all electrons in x2c-TZVPPall and diffuse functions. The polarisability is the electronic part alone, from the dipole in small static fields."}, "checks_against_measurements": ["On 13 measured peak cross sections of main-group molecules (etchants, CO2 and halides of Si, Ga, Ge and Sn), BEB on Hartree–Fock's levels is off by a mean of 1.54 Å² (20.6%), and it misses the limits that were set beforehand (20% in values, 50% in their differences, and 85% of those with the right sign). Its mean signed error is -9.8%, and its largest is 3.71 Å². Its differences between related molecules are 38% off, and 10 of the 11 that are clearly not zero have the right sign. On those 13, BEB on G₀W₀'s levels is off by 22.7%, and misses the limits too. On 7 more (alcohols, oxides of nitrogen and C2H2), which are too few to judge, the two are off by 12.5% and 20.6%, or 16.1% and 19.5% with a rough value for SiMe4.", "The rates, and the cross sections away from the peak, aren't checked.", "On 240 measured photoelectron bands up to 20 eV, of 50 small closed-shell molecules with no metal (matched in order), G₀W₀ is off by a mean of 0.24 eV (1.6%) and at most 1.0 eV, which passes the limit of 3% that was set beforehand. On 58 measured first bands of closed shells, many with heavy atoms, G₀W₀ is off by a mean of 0.15 eV (1.3%) and at most 0.5 eV, which passes the limit of 3% that was set beforehand. Radicals' aren't checked.", "On 16 measured polarisabilities (of hydrides, halides, three metallocenes and OsO4), ωB97M-V is off by a mean of 0.31 Å³ (3.6%), which passes the limit of 6% that was set beforehand, as do its trends. It had no case like this one, so this counts as unchecked."], "vertical_ionisation_energy_eV": {"ωB97M-V": 9.63, "PBE0-D3(BJ)": 9.84, "r²SCAN-D4": 9.8, "B2GP-PLYP-D3(BJ)": 9.54, "CCSD(T)": 9.31}, "Hartree–Fock_orbitals_[binding_eV,kinetic_eV,electrons]": [[11.2, 62.5, 1, "moved to the ionisation energy"], [12.4, 62.0, 1], [12.9, 41.6, 1], [13.3, 64.1, 1], [17.7, 62.4, 1], [18.5, 61.8, 1], [19.0, 58.8, 1], [20.6, 39.7, 2], [27.2, 60.0, 1], [29.3, 62.9, 1], [38.1, 66.5, 1], [40.2, 71.9, 1], [425.6, 601.9, 2], [560.3, 794.6, 2]], "BEB_cross_section_Å²": {"10 eV": 0.0165, "12 eV": 0.112, "15 eV": 0.415, "20 eV": 1.01, "30 eV": 2.18, "50 eV": 3.39, "70 eV": 3.81, "100 eV": 3.91, "200 eV": 3.34, "500 eV": 2.08, "1000 eV": 1.29}, "its_peak": {"eV": 92, "Å²": 3.92}, "BEB_rate_coefficient_for_Maxwellian_electrons_m³_per_s": {"kT = 2 eV": {"value": 6.8e-17, "with_the_methods'_highest_and_lowest_ionisation_energies": [6.2e-17, 7.9e-17]}, "kT = 3 eV": {"value": 5.7e-16, "with_the_methods'_highest_and_lowest_ionisation_energies": [5.4e-16, 6.2e-16]}, "kT = 5 eV": {"value": 3.9e-15, "with_the_methods'_highest_and_lowest_ionisation_energies": [3.8e-15, 4.1e-15]}, "kT = 10 eV": {"value": 2.2e-14, "with_the_methods'_highest_and_lowest_ionisation_energies": [2.2e-14, 2.3e-14]}}, "on_G₀W₀'s_levels": {"G₀W₀_levels_[binding_eV,kinetic_eV,electrons,make-up]": [[9.6, 66.5, 1, "50% N 2p, 49% O 2p"], [10.9, 63.0, 1, "87% O 2p"], [11.4, 64.4, 1, "87% O 2p"], [13.5, 47.0, 1, "60% N 2p, 39% O 2p"], [15.8, 53.7, 1, "50% O 2p, 48% N 2p"], [16.5, 66.0, 1, "53% O 2p, 21% O 2s"], [17.1, 65.7, 1, "53% O 2p, 21% N 2p"], [19.5, 39.3, 2, "63% N 2p, 24% H 1s"], [24.9, 60.7, 1, "26% N 2s, 25% N 2p"], [25.8, 62.9, 1, "29% N 2s, 24% O 2s"], [33.5, 67.9, 1, "42% O 2s, 32% N 2s"], [34.5, 70.0, 1, "45% O 2s, 31% N 2s"], [394.6, 601.4, 2, "100% N 1s", "DFT's"], [523.2, 793.9, 2, "100% O 1s", "DFT's"]], "BEB_cross_section_Å²": {"10 eV": 0.0174, "12 eV": 0.163, "15 eV": 0.529, "20 eV": 1.26, "30 eV": 2.56, "50 eV": 3.86, "70 eV": 4.29, "100 eV": 4.37, "200 eV": 3.7, "500 eV": 2.29, "1000 eV": 1.42}, "its_peak": {"eV": 90, "Å²": 4.38}, "BEB_rate_coefficient_for_Maxwellian_electrons_m³_per_s": {"kT = 2 eV": 8.9e-17, "kT = 3 eV": 7.2e-16, "kT = 5 eV": 4.8e-15, "kT = 10 eV": 2.6e-14}, "agreement": "Its first level, at 9.59 eV, is within 1% of ωB97M-V's vertical ionisation energy. Its peak is 12% above that on Hartree–Fock's levels, and its rate at kT = 3 eV is 27% above theirs."}, "in_ωB97M-V": {"dipole_moment_D": 3.06, "mean_polarisability_Å³": 2.55}, "atoms_in_ωB97X-D3(BJ)_Å": "N 0.000 0.000 0.000; O 0.734 -0.738 -0.727; H 0.021 1.006 -0.131; H -0.404 -0.382 0.848", "run_times": ["ωB97X-D3(BJ) relaxations of a neutral species, with its vibrations, and its single points in four functionals and with spin–orbit coupling, and its ions at that structure, its Hartree–Fock orbitals and its dipole in small fields, in PySCF (4 atoms): 59 s on 4 vCPUs (AMD EPYC).", "ωB97X-D3(BJ) single points of a neutral and its cation, with the neutral's Hartree–Fock orbitals and G0W0 levels, in PySCF (4 atoms): 12 s on 4 vCPUs (AMD EPYC)."]}